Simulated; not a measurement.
{"formula": "Na2Ti2Sb2O", "space_group": "I4/mmm", "property": "surface energy and work function", "of": {"face": "(1 0 1)", "terminations": ["TiO, with Na at 0.73 Å beneath it as cut", "Na, with Sb at 0.80 Å beneath it as cut"]}, "method": {"name": "r²SCAN on a slab", "program": "dft", "known_error": "In our r²SCAN tests on four faces of Fe and Ni, work functions were 0.25 to 1.0 eV too low, and Fe's mean surface energy matched measurement; other magnets' are untested."}, "notes": ["The slab was started in the crystal's magnetic order, and no other was tried at the face.", "The surface stress is rough: in our test on one face of a metal, it went from 0.8 to 1.9 N/m with the mesh and the thickness.", "The moments are sizes, for each element's outermost atoms, however deep those lie. Each is within a sphere whose radius is about 0.4 of its atom's shortest bond, so a change in that bond at the face changes the value by that alone.", "The slab's two sides differ, so its energy and stress are their means, and any pair of numbers is in the order of the terminations.", "The slab is bare and stoichiometric. A learned potential (PET-OMat) chose its cut and starting positions, from which r²SCAN relaxed it, with its middle held. A reconstruction may have been missed, and no other thickness was tried.", "The values leave out spin–orbit coupling.", "The remaining notes are on the crystal's structure and ground state.", "r²SCAN can give a metal moments that are too large, or that the real one lacks, and can choose the wrong order."], "caution": "Some of these results are doubtful; see the notes after them.", "values": {"mean_surface_energy_J_per_m2": 0.76, "work_function_eV": [2.54, 3.27], "mean_tensile_surface_stress_averaged_over_directions_N_per_m": 0.9, "outer_atoms_move_out_from_slab_middle_A": [{"Ti": -0.24, "O": -0.11}, {"Na": -0.02}], "moment_within_spheres_of_topmost_atoms_μB": [{"Ti": 0.56}, {"Ti": 0.17}], "their_moment_within_spheres_in_the_crystal_μB": [{"Ti": 0.53}, {"Ti": 0.53}]}, "structure": {"cell": {"a": 4.168, "c": 16.51}, "sites": [["Na", "4e", 0, 0, 0.181], ["Ti", "4c", 0, 0.5, 0], ["Sb", "4e", 0, 0, 0.3788], ["O", "2a", 0, 0, 0]], "relaxed_in": "r²SCAN", "starting_structure": "a measured one from the Crystallography Open Database", "slab": {"atoms": 56, "thickness_A": 16.2, "surface_cell": {"a": 8.34, "b": 8.77, "gamma": 76.2}}}, "ground_state": {"method": "r²SCAN", "program": "dft", "energy_above_hull_meV_per_atom": 0, "magnetic_order": "antiferromagnetic"}, "notes_on_the_results": {"notes": ["Those differ slightly, which adds to the error of any difference between the runs, and can by itself fail a check.", "The cut breaks 11.3 Na–Sb (3.10 to 3.12 Å), 5.6 Ti–Sb (2.87 to 2.90 Å), 5.6 Ti–Ti (2.90 to 2.99 Å), 2.8 Na–O (2.98 to 3.00 Å) and 2.8 Ti–O (2.08 Å) bonds per nm², for the two new faces together.", "Another cut of this face gives 0.79 J/m², as the mean of its two sides.", "The remaining notes are on the crystal's structure and ground state.", "In its magnetic order, a distortion shifts atoms by up to 0.03 Å, which is averaged out in the structure that is given.", "The ground state's bands, in r²SCAN, touch or overlap only slightly, and that functional can close a real gap."]}, "run_times": {"this_property": ["The learned potential PET-OMat, first guess at the structure, which DFT may not use (28 atoms): 12 s on 4 vCPUs (AMD EPYC).", "The learned potential PET-OMat, screening and relaxations of candidate slabs, 3 runs (at most 96 atoms): from 42 s (1 face) to 3.0 min (10 faces) on 16 vCPUs (AMD EPYC), summing to 4.7 min.", "r²SCAN relaxation in a fixed cell (56 atoms, 25 k-points, spin-polarised, cell with vacuum, 5 steps): 6 s on one H100 GPU.", "r²SCAN relaxation in a fixed cell, 3 runs (56 atoms, spin-polarised, cell with vacuum): from 13 min (25 k-points, 7 steps) to 22 min (25 k-points, 10 steps) on 16 vCPUs (Intel Xeon), summing to 50 min.", "r²SCAN single point (56 atoms, 49 k-points, spin-polarised, cell with vacuum): 8 s on one H100 GPU.", "r²SCAN single point, 7 runs (spin-polarised): from 95 s (28 atoms, 392 k-points) to 9.6 min (56 atoms, 49 k-points, cell with vacuum) on 16 vCPUs, summing to 40 min.", "r²SCAN relaxation in a fixed cell, with its SCF unconverged (56 atoms, 20 k-points, spin-polarised, cell with vacuum): 1.9 h on 16 vCPUs (Intel Xeon).", "r²SCAN relaxation in a fixed cell (56 atoms, 20 k-points, spin-polarised, cell with vacuum, 9 steps): 3.2 h on 32 vCPUs (Intel Xeon).", "Together these used 159 vCPU-hours and 14 s of an H100.", "These runs were for 5 cuts of its faces together."]}}